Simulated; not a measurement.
{"material": "amorphous Zr₅₃Ni₃₀Hf₁₇", "family": "amorphous metals", "design": {"base": "Zr", "second": "Ni", "second_percent": 30, "third": "Hf", "third_percent": 17, "fourth": null, "fourth_percent": 0}, "nominal_atomic_percent": {"Hf": 17.0, "Ni": 30.0, "Zr": 53.0}, "method": "The learned potential PET-MAD-S 1.6 cooled 6 melts of about 100 atoms (starting temperature 2000 to 2200 K) at 16 to 18 K/ps, with its pressure corrected to DFT's, to 45% of their starting temperature, and then to 300 K in a few ps. r²SCAN then relaxed each glass's atoms and volume at 0 K. So fast a quench leaves more disorder than a real glass has, and the composition may really crystallise or unmix. VASP then calculated the cells in r²SCAN at one k-point, without spin. A cell counts as relaxed if no force is over 0.15 eV/Å. For the moduli, our DFT code relaxed the atoms of each cell further, to a tolerance of 0.01 eV/Å, in r²SCAN at one k-point, at VASP's volume and with spin treated as in VASP. In the cells that gave moduli, atoms moved by up to 0.86 Å, so some of the moduli are of a slightly different structure from the other values'. Our DFT code then relaxed the atoms again under each of six strains, at ±1%. A cell gives no moduli if an atom then moves by over 0.15 Å. The cells that stay elastic may be stiffer than the others. One k-point is coarse for a metal, so a finer mesh could move the moduli either way. The moduli are Voigt's averages, an upper bound. Neighbours are counted within the mean of their solid-angle shells, and their means are over the atoms. The mean bond length averages each kind of bond's median. The formation energy is from the elements' crystals and molecules, whose runs had their own cutoff and k-meshes, with no correction.", "check_against_measurements": {"summary": "Against measurements on amorphous metals, this method's mean error, and its root-mean-square error in a change, were: density 3% high and 9% (31 cases); Young's modulus 9% low and 17% (58 cases, and 2 with no value). Over amorphous materials of all sorts, they were 1% high and 2% for 50 bond lengths, and 1% high and 13% for 53 coordination numbers. No formation energy or thermal conductivity was compared. Magnetisations were compared almost only for alloys rich in Fe, Co and Ni. The spins start parallel, so a dilute alloy can keep a moment here and really be no ferromagnet, as Co₄₅Y₅₅ did, with 0.12 T. Moduli for which DFT relaxed the atoms under strain, as here, weren't compared with measurements. In those that were, a learned potential proposed how the atoms shift, which relaxes them less fully, and so gives stiffer values. So this record's method is probably further below measured moduli, on average, than that comparison shows.", "properties": {"density": {"bar": "missed, with an error in a change of 9%, against a bar of 5.5% and 80% for predicting no change", "least_change_taken_as_resolved": "10%"}, "Young's modulus": {"bar": "unchecked", "least_change_taken_as_resolved": "22%"}}}, "density_g_per_cm3": {"mean": 8.383, "standard_error": 0.01, "cells": 6}, "youngs_modulus_gpa": {"mean": 54.573, "standard_error": 4.423, "cells": 4}, "mean_coordination": {"mean": 12.39, "standard_error": 0.053, "cells": 6}, "mean_bond_length_angstrom": {"mean": 3.011, "standard_error": 0.003, "cells": 6}, "formation_energy_ev_per_atom": {"mean": -0.16, "standard_error": 0.002, "cells": 6}, "reuss_lower_bound_on_youngs_modulus_gpa": 47.433, "neighbours": {"Hf": {"Hf": {"number": 2.353, "median_distance_angstrom": 3.162}, "Ni": {"number": 3.529, "median_distance_angstrom": 2.691}, "Zr": {"number": 7.343, "median_distance_angstrom": 3.212}}, "Ni": {"Hf": {"number": 2.0, "median_distance_angstrom": 2.691}, "Ni": {"number": 1.567, "median_distance_angstrom": 2.655}, "Zr": {"number": 6.444, "median_distance_angstrom": 2.759}}, "Zr": {"Hf": {"number": 2.355, "median_distance_angstrom": 3.212}, "Ni": {"number": 3.648, "median_distance_angstrom": 2.759}, "Zr": {"number": 7.465, "median_distance_angstrom": 3.254}}}, "notes_on_the_results": {"remarks": ["Cell 2 gave no elastic constants. An atom moved by over 0.15 Å under a strain of 1%, which doesn't count as elastic.", "Cell 6 gave no elastic constants. An atom moved by over 0.15 Å under a strain of 1%, which doesn't count as elastic."]}, "run_times": ["tight r²SCAN relaxation in our DFT code, 6 runs (100 atoms): 62 to 291 s each on 16 vCPUs (AMD EPYC, Intel Xeon).", "r²SCAN relaxations in our DFT code at a strain of each sign, 26 runs (100 atoms): 106 to 267 s each on 16 vCPUs (AMD EPYC, Intel Xeon)."]}